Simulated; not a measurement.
{"formula": "Co2Mn0.75Ta0.25Al", "space_group": "Fm-3m", "property": "random alloy", "of": {"alloy": "Co2Mn1-xTaxAl", "x": 0.25}, "method": {"name": "r²SCAN on a special quasirandom cell of 64 atoms, at 0 K and without the entropy of mixing", "program": "The DFT code, and icet 4.0 for the arrangement", "known_error": "We have no test on such alloys, and in our tests on eight alloys of two metals, the mixing energy missed the measured or fitted one by 17 meV per atom on average, and by 48 in Cu–Au."}, "notes": ["In our tests on metals, r²SCAN made strong magnets' moments 14% too large on average, and gave moments to many that have no magnetic order, which can also shift a mixing energy.", "Spin–orbit coupling is left out, though it is strong on Ta, and can change or remove the moments, and with them the order and any gap.", "The cell holds only 4 Ta atoms, so it is a rough stand-in for a random alloy.", "The distances are means over each shared site's 8 nearest atoms.", "r²SCAN puts the magnetic metals Cr, Fe and Co too low in energy beside many of their compounds, so one that has been made can seem unstable, most of all where that element is among its competing phases. In our tests, the formation energies of CoSb, Co₂P, Zr₂Co, HfCo₂, FeGe, FeSi and Cr₃Si lay about 0.1 to 0.2 eV per atom above measured ones, but those of Pt's alloys with Cr or Fe (CrPt₃, FePt, FePt₃ and Fe₃Pt) lay about as far below."], "values": {"mixing_energy_meV_per_atom": -12.2, "interaction_parameter_eV_per_shared_site": -0.26, "formation_energy_eV_per_atom": -0.404, "net_spin_moment_μB_per_atom": 0.88, "mean_sizes_of_spin_moments_in_atomic_spheres_μB": {"Co": 0.85, "Mn": 3.06, "Ta": 0.22, "Al": 0.08}, "density_g_per_cm3": 8.14, "volume_Å3_per_atom": 11.79, "volume_above_vegards_law_percent": 0.5, "mean_nearest_neighbour_distances_Å": {"Co–Mn": 2.48, "Co–Ta": 2.49}}, "structure": {"cell": {"a": 5.735}, "sites": [["Co", "8c", 0.25, 0.25, 0.25], [{"Mn": 0.75, "Ta": 0.25}, "4a", 0, 0, 0], ["Al", "4b", 0.5, 0.5, 0.5]], "relaxed_in": "r²SCAN", "starting_structure": "one between the relaxed Co2MnAl and Co2TaAl, both begun in the structure of Co2MnAl, which is a calculated one from the Materials Project"}, "ground_state": {"method": "r²SCAN", "program": "dft", "energy_above_hull_meV_per_atom": 0}, "notes_on_the_results": {"notes": ["Among measured and predicted phases the hull is of TaMnCo4Al2 (R-3m), CoAl (Pm-3m), MnCo2 (Cmmm) and Mn2Co (I4/mmm), and lies 11 meV per atom below the end members in this structure, from which the mixing energy is taken. The alloy lies below that hull.", "The mixing energy takes the end members on the cell's own k-points, and would be −12.0 meV per atom with them on their usual meshes. In our tests on small cells of metals, the k-points left errors of up to 4 meV per atom in the mixing energy.", "The cell's spins were started in the ferromagnetic order that was found for Co2MnAl, but any on Ta as they lie in Co2TaAl. No other start was tried, so a lower state may exist, and a real alloy's spins may be disordered. The mixing energy is taken from each end member's own lowest state, which for Co2TaAl is ferromagnetic.", "Of its spins, 4 of the 4 on Ta ended against the net moment, and none had turned over.", "The structure is the supercell's average, in Co2MnAl's symmetry, and the atoms lie up to 0.08 Å from its sites. A learned potential took the relaxation's first steps, and DFT finished it.", "The formation energy is relative to ferromagnetic fcc Co (lower in r²SCAN than its usual form), antiferromagnetic δ-Mn (lower in r²SCAN than its usual form), bcc Ta and fcc Al."]}, "run_times": {"this_property": ["r²SCAN single point, 8 runs: from 4 s (4 atoms, 6×6×6 k-mesh, spin-polarised) to 14 s (8 atoms, 864 k-points, spin-polarised) on 4 vCPUs (AMD EPYC), summing to 64 s.", "r²SCAN single point, 2 runs (16 atoms, spin-polarised): 10 s (256 k-points, light settings) and 14 s (490 k-points) on 16 vCPUs (AMD EPYC).", "r²SCAN relaxation (4 atoms, 1,024 k-points, spin-polarised, 5 steps): 9 s on 4 vCPUs (AMD EPYC).", "r²SCAN relaxation, 5 runs (spin-polarised): from 7 s (8 atoms, 500 k-points, 6 steps) to 14 s (16 atoms, 210 k-points, 6 steps) on 16 vCPUs (AMD EPYC), summing to 50 s.", "r²SCAN single point, 3 runs (spin-polarised, light settings): from 12 s (4 atoms, 1,024 k-points) to 1.7 min (8 atoms, 512 k-points) on 4 vCPUs (AMD EPYC), summing to 2.3 min.", "r²SCAN single point with band energies, 2 runs (4 atoms, 17×17×17 k-mesh, spin-polarised): 11 s (bands at 5 k-points) and 14 s (bands at 145 k-points) on 4 vCPUs (AMD EPYC).", "The learned potential PET-OMat, first guess at the structure, which DFT may not use (4 atoms): 9 s on 4 vCPUs (Intel Xeon).", "r²SCAN single point, 11 runs: from 3 s (4 atoms, 1,024 k-points, light settings) to 22 s (8 atoms, 864 k-points, spin-polarised) on 4 vCPUs (AMD EPYC), summing to 1.8 min.", "r²SCAN single point, 3 runs (spin-polarised): from 9 s (16 atoms, 256 k-points, light settings) to 6.9 min (64 atoms, 5×5×5 k-mesh) on 16 vCPUs (AMD EPYC), summing to 7.2 min.", "r²SCAN relaxation (4 atoms, 9×9×9 k-mesh, spin-polarised, 5 steps): 7 s on 4 vCPUs (AMD EPYC).", "r²SCAN relaxation, 5 runs (spin-polarised): from 9 s (4 atoms, 16×16×16 k-mesh, 4 steps) to 8.3 min (64 atoms, 4×4×4 k-mesh, 4 steps) on 16 vCPUs (AMD EPYC), summing to 9.2 min.", "r²SCAN single point with band energies, 2 runs (4 atoms, 16×16×16 k-mesh, spin-polarised): 9 s (bands at 5 k-points) and 19 s (bands at 145 k-points) on 4 vCPUs (AMD EPYC).", "The learned potential PET-OMat, relaxations of the shaken end members, with the choice of their supercell (64 atoms): 17 s on 4 vCPUs (Intel Xeon).", "icet and the learned potential PET-OMat, search for a special quasirandom structure, and its relaxation to start DFT from (64 atoms): 17 s on 4 vCPUs (Intel Xeon).", "Together these used 5.2 vCPU-hours.", "Its runs, timed or not, include those on its pure end members."]}}